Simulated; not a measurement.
{"formula": "Rb2HgZn2Se4", "space_group": "C2/m", "property": "effective masses", "method": {"name": "r²SCAN+rVV10 without spin–orbit coupling or phonons, as the bare bands' conductivity masses, averaged over each edge's carriers at 300 K", "program": "The DFT code and BoltzTraP2 26.3.1", "known_error": "In our tests against HSE06 with spin–orbit coupling, r²SCAN's mean masses were 8% off for the electrons of 12 semiconductors and 13% off for the holes of nine, which were mostly too light."}, "notes": ["A carrier's mass is the harmonic mean over directions.", "The distance to the next band is the least at one k-point, among the states within 0.1 eV of the edge.", "The remaining notes are on the crystal's structure and ground state.", "Without spin–orbit coupling, a narrow gap in r²SCAN+rVV10 of a compound of Sb, Te, Hg or Tl can be too wide as well as too narrow."], "structure": {"cell": {"a": 16.622, "b": 4.037, "c": 7.725, "beta": 108.99}, "sites": [["Rb", "4i", 0.1246, 0, 0.529], ["Hg", "2a", 0, 0, 0], ["Zn", "4i", 0.3253, 0, 0.0126], ["Se", "4i", 0.2169, 0, 0.1843], ["Se", "4i", 0.4712, 0, 0.2185]], "relaxed_in": "r²SCAN+rVV10", "starting_structure": "a calculated one from the Alexandria database"}, "values": {"electron_mass_mₑ": 0.31, "electron_masses_by_direction_mₑ": {"along b": 0.24, "at 9° from c": 0.3, "at 9° from the normal to the bc plane": 0.43}, "electron_density_of_states_mass_mₑ": 0.29, "effective_density_of_conduction_states_at_300_K_per_cm3": 3.9e+18, "conduction_bottom_at": "Γ", "distance_to_the_next_conduction_band_eV": 1.11, "hole_mass_mₑ": 0.8, "hole_masses_by_direction_mₑ": {"along b": 0.28, "at 8° from c": 6.0, "at 8° from the normal to the bc plane": 15}, "hole_density_of_states_mass_mₑ": 2.3, "effective_density_of_valence_states_at_300_K_per_cm3": 8.8e+19, "valence_top_at": "Γ", "distance_to_the_next_valence_band_eV": 0.78}, "ground_state": {"method": "r²SCAN+rVV10", "program": "dft", "energy_above_hull_meV_per_atom": 39, "magnetic_order": "none"}, "run_times": {"this_property": ["r²SCAN+rVV10 single point with band energies, 5 runs (9 atoms, 36 k-points): from 5 s (bands at 69 k-points) to 19 s (bands at 320 k-points) on 16 vCPUs, summing to 67 s.", "BoltzTraP2, band interpolation and Boltzmann transport (9 atoms, 2 bands, 578 irreducible k-points): 8 s on 4 vCPUs (AMD EPYC).", "Together these used 18 vCPU-minutes."]}}